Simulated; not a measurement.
{"series": "TiBr*, on the clean faces of conductors", "what_changes": "the face", "about": "These values are gathered from the members' own records, and the series may have further members that aren't given here. A pair of members is compared in the methods that have both. The methods disagree on it if two put it in opposite orders, each by more than any stated margin, and it's otherwise too close to tell if one is within that margin. Signs are counted likewise. A percentage is null where the mean size is within the margin. Agreement between methods doesn't show that they're right.", "quantities": [{"quantity": "the energy of Ti(solid) + HBr(g) → TiBr* + 0.5 H2(g), in eV", "methods_and_checks": ["Plane-wave PAW DFT. rev-vdW-DF2 made the structures and vibrations, from starts that learned potentials proposed, and r²SCAN+rVV10, optB88-vdW and RPBE are single points on those structures. optB88-vdW is close kin to rev-vdW-DF2, so their agreement shows little, and RPBE has no dispersion, so it binds large fragments too weakly. A star marks what is adsorbed. Each fragment is alone in its cell on a clean face, where a film that grows is crowded and rough. Energies are electronic, with no zero-point energy unless they say so. Against 9 binding energies of H, O and small molecules on Ru, Rh and Ir, derived from measurements, the mean absolute error was 0.33 eV (29% of the mean size) in rev-vdW-DF2, 0.49 (43%) in r²SCAN+rVV10, 0.33 (29%) in optB88-vdW and 0.29 (25%) in RPBE. In rev-vdW-DF2, all of them were too strong. RPBE's error is mostly that of NH₃ and two alkanes, which it binds too weakly or not at all. In rev-vdW-DF2, 7 differences between them of over 0.2 eV (0.61 on average) were 25% off, and 100% had the right sign. So rev-vdW-DF2 missed our pass mark (0.2 eV and 25%, with differences under 50% off and 85% right in sign). Trends between faces are barely tested. No measured case had a halogen, a precursor or a large ligand, or was on Mo or a compound. In all 26 whole reactions that were checked against tabulated enthalpies (of metal halides, carbonyls and RuO₄), all four methods put the way from the gaseous precursor to the film too far uphill, by a mean 1.6 to 1.9 eV a molecule (47% to 57% of the mean size). Their spread doesn't show this error, and how it's shared among the steps is unknown."], "members": [{"member": "Al₃Ti(110)", "note": "It had the program's warning on its electronic state: unconfirmed state.", "rev-vdW-DF2": -1.6, "r²SCAN+rVV10": -1.99, "optB88-vdW": -1.68, "RPBE": -1.57}, {"member": "C49-TiSi₂(021)", "rev-vdW-DF2": -2.7, "r²SCAN+rVV10": -2.92, "optB88-vdW": -2.75, "RPBE": -2.45}, {"member": "C54-TiSi₂(111)", "rev-vdW-DF2": -2.45, "r²SCAN+rVV10": -2.6, "optB88-vdW": -2.53, "RPBE": -2.24}, {"member": "C54-TiSi₂(131)", "rev-vdW-DF2": -2.45, "r²SCAN+rVV10": -2.65, "optB88-vdW": -2.52, "RPBE": -2.08}, {"member": "TiN(100)", "rev-vdW-DF2": -0.66, "r²SCAN+rVV10": -0.96, "optB88-vdW": -0.84, "RPBE": -0.17}, {"member": "TiSi(210)", "rev-vdW-DF2": -1.47, "r²SCAN+rVV10": -1.75, "optB88-vdW": -1.55, "RPBE": -1.16}, {"member": "γ-TiAl(110)", "note": "It has a moment, but r²SCAN+rVV10 would make the whole slab a magnet. So that method ran without spin, and its energy includes rev-vdW-DF2's change with spin, of -0.04 eV.", "rev-vdW-DF2": -1.72, "r²SCAN+rVV10": -1.83, "optB88-vdW": -1.81, "RPBE": -1.58}], "agreement": {"margin": 0.05, "all methods but RPBE": {"on_each_member's_sign": {"agree": 7, "disagree": 0}, "on_each_pair's_order": {"agree": 19, "disagree": 1, "too_close_to_tell": 1}}, "all methods": {"on_each_member's_sign": {"agree": 7, "disagree": 0}, "on_each_pair's_order": {"agree": 19, "disagree": 1, "too_close_to_tell": 1}}, "r²SCAN+rVV10 against rev-vdW-DF2": {"on_each_member's_sign": {"agree": 7, "disagree": 0}, "on_each_pair's_order": {"agree": 19, "disagree": 1, "too_close_to_tell": 1}, "mean_difference": -0.236, "mean_absolute_difference_as_percent_of_the_mean_size": 12.6, "mean_absolute_difference_in_changes_between_members_as_percent_of_their_mean_size": 13.7}, "optB88-vdW against rev-vdW-DF2": {"on_each_member's_sign": {"agree": 7, "disagree": 0}, "on_each_pair's_order": {"agree": 20, "disagree": 0, "too_close_to_tell": 1}, "mean_difference": -0.09, "mean_absolute_difference_as_percent_of_the_mean_size": 4.8, "mean_absolute_difference_in_changes_between_members_as_percent_of_their_mean_size": 4.8}, "RPBE against rev-vdW-DF2": {"on_each_member's_sign": {"agree": 7, "disagree": 0}, "on_each_pair's_order": {"agree": 19, "disagree": 0, "too_close_to_tell": 2}, "mean_difference": 0.257, "mean_absolute_difference_as_percent_of_the_mean_size": 13.8, "mean_absolute_difference_in_changes_between_members_as_percent_of_their_mean_size": 21.7}}}]}